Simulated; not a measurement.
{"material": "amorphous SiO₂/largely crystalline HfO₂ with an oxide layer of 75% Ge and 25% Be", "family": "dipole layers between amorphous silica and largely crystalline hafnia", "design": {"dopant": "Ge", "codopant": "Be", "share": 25}, "added_cations_1e14_per_cm2": {"Be": 1.81, "Ge": 5.44}, "method": "Learned potentials made this structure. NEP89 quenched the two films, and PET-MAD relaxed them, and then, with every mass set to 25 u, melted the middle of the stack at 5000 K, held it at 3200 K for 4.5 ps, cooled it to 1400 K in 9 ps and then to 100 K, and relaxed it. r²SCAN at 500 eV (PAW, Γ point, dipole correction) then relaxed it for up to 12 steps, towards 0.12 eV/Å. Atoms tagged 0 stayed where the potentials put them, and those tagged 2 moved as one body. The undoped stacks' and crystalline oxides' values were calculated beforehand in the DFT code, with the same PAW files. A threshold shift is the vacuum step of a blank, which is the same stack with a layer of HfO₂, less this stack's.", "check_against_measurements": "This method missed its check: for six elements, differences between mean shifts were 0.32 V off, where 0.25 was allowed and predicting no change gives 0.44. That supports a large change's direction, and not its size. The other quantities are unchecked. No measured shift was compared for Be. No measured shift was compared for Ge.", "limits": "There is no silicon channel, gate metal or fixed charge, and the layer was put at the interface by hand. The potentials have no explicit long-range electrostatics. PET-MAD's energies favour large dipoles more than r²SCAN's do, so it probably exaggerates differences between layers. The slab's free faces can set its gap. The melt's height is fixed by an assumed volume for each oxide, which the added thickness mostly repeats.", "note": "This is one small glass. Its step scatters from glass to glass by 0.6 to 1.2 V, depending on the layer, so only the mean of many is a prediction. A state's shares are as the DFT code divides it among the atoms, and another division would give other shares.", "zero_of_the_shifts": "The blank only adds HfO₂ to HfO₂, which should shift nothing, yet its vacuum step lies 0.26 ± 0.05 V from that of the stack with no layer, for an unknown cause. So the zero of these shifts is unsure by about that much, and those from the blank were mostly more negative than the measured ones. This layer's mean shift is negative from the blank and positive from the stack with no layer, so the calculation doesn't show which way it moves a threshold.", "threshold_shift_of_all_cells_V": {"mean": -0.013, "standard_error": 0.083, "cells": 125, "mean_from_the_stack_with_no_layer": 0.26}, "r2SCAN": {"vacuum_step_hafnia_less_silica_eV": -0.917, "slab_gap_eV": 4.099, "highest_filled_state_shares": {"O": 0.96, "Si": 0.0, "Hf": 0.04, "Ge": 0.0, "Be": 0.0}, "lowest_empty_state_shares": {"O": 0.56, "Si": 0.02, "Hf": 0.27, "Ge": 0.15, "Be": 0.0}, "threshold_shift_V": -0.505, "largest_force_left_eV_per_angstrom": 0.08, "dopants": {"Be": {"effective_coordination_number": 3.76, "oxygen_bond_angstrom": 1.63, "share_of_its_oxygens_on_Si": 0.0, "share_of_its_oxygens_on_Hf": 1.0}, "Ge": {"effective_coordination_number": 3.99, "oxygen_bond_angstrom": 1.765, "share_of_its_oxygens_on_Si": 0.15, "share_of_its_oxygens_on_Hf": 0.7}}, "Si_O_Si_bridges": 45, "oxygens_on_one_Si": 6, "O_O_bonds": 0}, "structure_from_the_learned_potentials": {"cell_angstrom": [10.5, 10.5, 29.0], "elements": "O O Si O O O O O O Si Si O Si Si Si O O O Si O O O Si O O O Si Si O O Si O O O Si O Si O O Si O O O O O Si O Si O Si Si O O Si Si Si O O O O O Si O O O O Si Si O O O O Hf Hf O Hf O O Hf O Hf O O Hf Hf O Hf O Hf O O O O O O Hf O O O O O Hf O Hf O O Hf Hf O O Hf O O O O O O O O O Hf O O O O Hf O O Hf Hf Hf O O Hf O Hf Hf O O O O O Hf O O Ge Ge O O Ge O Be O O O Be Ge O Ge O Ge O O O O O", "tags": "1000010001111101010001000001111010010001110111011001110010010001001010101112121211112221212222111111221111212121222121221211221211112222222211221111111111111111111111", "positions_angstrom": [[5.279, 4.418, 10.305], [2.27, 1.735, 8.548], [4.449, 5.534, 6.35], [8.019, 7.15, 5.358], [8.524, 3.012, 6.582], [10.479, 5.034, 10.64], [5.318, 6.712, 5.61], [0.569, 9.319, 8.798], [6.514, 10.289, 7.848], [2.973, 0.786, 9.701], [3.367, 8.781, 13.597], [5.862, 8.491, 9.95], [10.076, 1.701, 12.403], [2.215, 0.685, 12.63], [6.81, 8.898, 8.666], [8.661, 2.436, 13.083], [5.598, 1.404, 5.985], [8.33, 9.05, 9.285], [6.651, 0.181, 6.25], [6.735, 7.722, 7.556], [9.37, 0.597, 8.001], [2.064, 9.717, 13.267], [8.494, 4.187, 7.695], [1.124, 5.967, 8.473], [9.398, 8.479, 7.049], [2.342, 7.92, 7.327], [1.857, 1.486, 6.96], [9.634, 3.701, 10.319], [4.414, 1.27, 10.335], [1.202, 0.309, 18.136], [7.432, 3.273, 12.293], [7.057, 4.287, 8.395], [4.356, 5.705, 12.319], [2.818, 5.676, 6.256], [5.484, 4.293, 8.74], [3.809, 3.226, 12.007], [4.62, 2.615, 6.483], [8.17, 0.663, 5.813], [8.886, 5.684, 7.279], [5.784, 8.497, 11.597], [2.647, 7.345, 13.856], [6.446, 7.165, 12.302], [1.88, 10.378, 6.728], [4.293, 8.649, 12.254], [9.502, 0.226, 12.27], [1.324, 5.742, 10.083], [4.791, 5.529, 7.946], [3.956, 4.612, 11.224], [6.591, 9.806, 12.038], [1.972, 9.331, 7.962], [1.638, 6.504, 7.007], [8.123, 3.742, 10.913], [1.014, 1.666, 13.215], [5.804, 5.888, 13.089], [9.27, 1.555, 6.678], [6.573, 7.714, 5.936], [1.518, 6.955, 11.171], [0.367, 1.914, 6.401], [4.869, 4.063, 5.751], [6.268, 2.088, 12.164], [4.868, 2.918, 8.084], [9.285, 6.987, 6.396], [3.149, 9.836, 8.954], [6.775, 4.57, 12.948], [9.59, 3.572, 8.723], [6.321, 9.27, 5.463], [4.657, 1.863, 11.842], [9.541, 9.507, 8.305], [2.016, 0.679, 11.013], [3.066, 2.214, 6.163], [2.675, 4.856, 10.286], [0.346, 6.641, 6.005], [2.723, 5.29, 18.28], [8.302, 1.673, 18.991], [3.571, 8.685, 20.044], [3.157, 0.734, 22.105], [6.596, 0.828, 19.91], [8.407, 9.826, 21.626], [4.902, 10.338, 19.277], [6.655, 7.421, 23.639], [7.787, 0.094, 13.303], [8.37, 9.039, 14.367], [0.53, 5.212, 18.175], [8.14, 10.13, 16.331], [10.156, 5.982, 22.116], [3.153, 4.608, 23.59], [8.41, 3.317, 23.213], [4.712, 4.04, 18.265], [4.908, 8.569, 23.21], [4.376, 6.482, 17.695], [1.408, 7.098, 21.824], [4.905, 1.852, 21.819], [4.907, 7.1, 21.821], [3.154, 9.858, 23.573], [8.399, 6.432, 15.411], [8.344, 8.688, 19.686], [5.616, 3.007, 15.735], [10.226, 2.434, 18.064], [2.539, 0.887, 15.783], [10.381, 8.332, 19.488], [10.155, 7.42, 23.639], [3.157, 5.981, 22.116], [3.087, 0.778, 19.94], [1.322, 1.82, 19.501], [6.236, 8.697, 19.436], [10.051, 1.064, 20.108], [6.656, 5.984, 22.113], [0.736, 1.43, 16.39], [10.16, 2.167, 23.633], [6.727, 5.349, 17.197], [8.407, 8.572, 23.211], [8.472, 7.054, 18.334], [8.412, 4.576, 21.633], [1.411, 1.852, 21.814], [1.402, 9.823, 21.626], [3.511, 9.502, 17.82], [6.659, 9.864, 23.582], [2.034, 3.323, 18.439], [4.912, 9.824, 21.627], [10.161, 4.61, 23.59], [1.845, 9.15, 19.223], [3.157, 2.164, 23.639], [6.373, 5.949, 19.915], [6.876, 0.623, 15.004], [4.902, 4.574, 21.634], [4.906, 3.317, 23.214], [5.494, 5.998, 14.658], [6.657, 4.61, 23.584], [4.989, 4.735, 16.13], [4.79, 7.212, 19.456], [10.49, 7.07, 17.708], [3.275, 5.932, 20.037], [8.405, 7.101, 21.822], [10.159, 0.732, 22.106], [6.657, 2.17, 23.635], [1.407, 8.567, 23.211], [6.657, 0.735, 22.108], [3.159, 7.418, 23.642], [10.156, 9.862, 23.581], [8.408, 1.852, 21.82], [1.881, 7.423, 18.173], [7.6, 1.505, 17.166], [1.409, 3.316, 23.212], [1.407, 4.572, 21.631], [9.836, 8.535, 16.372], [9.509, 7.696, 14.815], [1.317, 6.717, 12.912], [2.904, 4.912, 16.111], [5.195, 0.64, 17.157], [7.461, 6.924, 16.813], [9.765, 0.598, 15.552], [0.496, 3.749, 17.683], [1.335, 5.021, 13.497], [10.272, 7.458, 13.27], [7.535, 3.471, 19.211], [6.262, 1.645, 16.205], [6.288, 4.55, 18.842], [0.636, 3.504, 15.995], [1.349, 4.943, 15.252], [6.85, 8.508, 16.667], [3.843, 10.35, 16.303], [4.156, 9.27, 14.935], [10.371, 2.46, 11.015], [0.513, 6.406, 15.746], [3.815, 0.982, 12.92], [8.572, 10.074, 18.407]]}, "structure_after_r2SCAN": {"cell_angstrom": [10.5, 10.5, 29.0], "elements": "O O Si O O O O O O Si Si O Si Si Si O O O Si O O O Si O O O Si Si O O Si O O O Si O Si O O Si O O O O O Si O Si O Si Si O O Si Si Si O O O O O Si O O O O Si Si O O O O Hf Hf O Hf O O Hf O Hf O O Hf Hf O Hf O Hf O O O O O O Hf O O O O O Hf O Hf O O Hf Hf O O Hf O O O O O O O O O Hf O O O O Hf O O Hf Hf Hf O O Hf O Hf Hf O O O O O Hf O O Ge Ge O O Ge O Be O O O Be Ge O Ge O Ge O O O O O", "tags": "1000010001111101010001000001111010010001110111011001110010010001001010101112121211112221212222111111221111212121222121221211221211112222222211221111111111111111111111", "positions_angstrom": [[5.245, 4.409, 10.297], [2.27, 1.735, 8.548], [4.449, 5.534, 6.35], [8.019, 7.15, 5.358], [8.524, 3.012, 6.582], [10.421, 5.139, 10.613], [5.318, 6.712, 5.61], [0.569, 9.319, 8.798], [6.514, 10.289, 7.848], [2.966, 0.788, 9.699], [3.3, 8.766, 13.487], [5.817, 8.474, 9.888], [10.043, 1.759, 12.361], [2.179, 0.703, 12.609], [6.81, 8.898, 8.666], [8.645, 2.504, 13.05], [5.598, 1.404, 5.985], [8.325, 9.052, 9.282], [6.651, 0.181, 6.25], [6.735, 7.722, 7.556], [9.37, 0.597, 8.001], [2.003, 9.712, 13.172], [8.494, 4.187, 7.695], [1.124, 5.967, 8.473], [9.398, 8.479, 7.049], [2.342, 7.92, 7.327], [1.857, 1.486, 6.96], [9.622, 3.775, 10.315], [4.395, 1.292, 10.332], [1.087, 0.334, 17.876], [7.411, 3.328, 12.27], [7.057, 4.287, 8.395], [4.343, 5.743, 12.272], [2.818, 5.676, 6.256], [5.484, 4.293, 8.74], [3.791, 3.25, 12.02], [4.62, 2.615, 6.483], [8.17, 0.663, 5.813], [8.886, 5.684, 7.279], [5.718, 8.527, 11.524], [2.562, 7.348, 13.761], [6.425, 7.226, 12.234], [1.88, 10.378, 6.728], [4.214, 8.64, 12.14], [9.441, 0.315, 12.112], [1.307, 5.775, 10.069], [4.791, 5.529, 7.946], [3.924, 4.624, 11.217], [6.464, 9.889, 11.906], [1.972, 9.331, 7.962], [1.638, 6.504, 7.007], [8.105, 3.78, 10.886], [0.964, 1.666, 13.209], [5.791, 5.955, 13.03], [9.27, 1.555, 6.678], [6.573, 7.714, 5.936], [1.524, 7.041, 11.066], [0.367, 1.914, 6.401], [4.869, 4.063, 5.751], [6.252, 2.135, 12.13], [4.868, 2.918, 8.084], [9.285, 6.987, 6.396], [3.149, 9.836, 8.954], [6.759, 4.636, 12.904], [9.59, 3.572, 8.723], [6.321, 9.27, 5.463], [4.634, 1.885, 11.839], [9.541, 9.507, 8.305], [1.988, 0.717, 10.992], [3.066, 2.214, 6.163], [2.622, 4.849, 10.307], [0.346, 6.641, 6.005], [2.566, 5.344, 18.035], [8.182, 1.709, 18.756], [3.412, 8.699, 19.826], [3.026, 0.783, 21.84], [6.472, 0.864, 19.67], [8.276, 9.874, 21.362], [4.776, 10.375, 19.063], [6.525, 7.469, 23.375], [7.712, 0.16, 13.133], [8.247, 9.072, 14.15], [0.381, 5.235, 17.903], [8.0, 10.154, 16.134], [10.026, 6.03, 21.852], [3.022, 4.656, 23.325], [8.279, 3.366, 22.948], [4.59, 4.069, 18.029], [4.777, 8.617, 22.946], [4.227, 6.507, 17.457], [1.277, 7.146, 21.559], [4.774, 1.901, 21.555], [4.776, 7.148, 21.557], [3.024, 9.906, 23.308], [8.277, 6.466, 15.171], [8.202, 8.701, 19.449], [5.489, 3.026, 15.485], [10.105, 2.453, 17.804], [2.441, 0.886, 15.552], [10.233, 8.34, 19.266], [10.024, 7.468, 23.374], [3.026, 6.029, 21.852], [2.951, 0.814, 19.688], [1.199, 1.858, 19.237], [6.098, 8.73, 19.208], [9.938, 1.095, 19.846], [6.525, 6.033, 21.849], [0.618, 1.447, 16.132], [10.03, 2.216, 23.368], [6.61, 5.352, 16.979], [8.276, 8.62, 22.947], [8.324, 7.09, 18.076], [8.281, 4.625, 21.369], [1.28, 1.9, 21.55], [1.271, 9.872, 21.361], [3.41, 9.524, 17.618], [6.528, 9.912, 23.318], [1.895, 3.359, 18.16], [4.781, 9.873, 21.362], [10.031, 4.658, 23.326], [1.701, 9.182, 19.002], [3.026, 2.213, 23.375], [6.248, 6.001, 19.662], [6.756, 0.666, 14.798], [4.772, 4.622, 21.369], [4.775, 3.365, 22.95], [5.466, 6.101, 14.587], [6.526, 4.659, 23.32], [4.85, 4.733, 15.937], [4.647, 7.253, 19.208], [10.345, 7.098, 17.477], [3.133, 5.964, 19.782], [8.274, 7.149, 21.558], [10.028, 0.781, 21.842], [6.526, 2.219, 23.371], [1.276, 8.616, 22.946], [6.526, 0.783, 21.843], [3.028, 7.466, 23.378], [10.025, 9.91, 23.317], [8.277, 1.9, 21.555], [1.734, 7.46, 17.936], [7.48, 1.552, 16.94], [1.279, 3.365, 22.948], [1.276, 4.621, 21.367], [9.712, 8.577, 16.154], [9.385, 7.738, 14.604], [1.227, 6.792, 12.784], [2.777, 4.931, 15.872], [5.091, 0.69, 16.951], [7.3, 6.934, 16.558], [9.629, 0.622, 15.317], [0.384, 3.763, 17.423], [1.227, 5.07, 13.282], [10.179, 7.538, 13.068], [7.398, 3.497, 18.999], [6.149, 1.685, 15.988], [6.163, 4.584, 18.617], [0.51, 3.525, 15.751], [1.216, 4.97, 15.035], [6.717, 8.536, 16.434], [3.748, 10.379, 16.112], [4.112, 9.264, 14.794], [10.41, 2.58, 11.031], [0.376, 6.438, 15.512], [3.778, 0.998, 12.901], [8.438, 10.105, 18.186]]}, "run_times": ["melt and quench of 2 cells with the learned potential PET-MAD, 64 runs (166 atoms): 2,776 to 7,722 s each on 4 vCPUs (AMD EPYC, Intel Xeon).", "r²SCAN relaxation, 128 runs (166 atoms): 108 to 814 s each on 16 vCPUs (AMD EPYC, Intel Xeon).", "HSE06 single point, 4 runs (166 atoms): 473 to 689 s each on 16 vCPUs (AMD EPYC)."]}